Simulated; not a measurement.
{"formula": "UCuP2", "space_group": "I4/mmm", "property": "magnetic ground state among collinear orders", "method": {"name": "r²SCAN", "program": "dft", "known_error": "On compounds of Ce, Yb and the actinides in our tests, it told rightly whether a magnet has a net moment or is an antiferromagnet in 29 of 41, and gave moments to 30 of 43 that have no magnetic order."}, "notes": ["The moments are spins alone, and a site's is that within a sphere whose radius is about 0.4 of its atom's shortest bond.", "A label such as P1 counts that element's sites, in the structure's order.", "The values with spin–orbit coupling rest on a further run, with no atom moved and the spins started along c. All the others leave it out.", "The polarisation is averaged over about 0.1 eV.", "A partly filled 5f shell has several states in r²SCAN, and a calculation can end in one that is up to 0.1 eV per atom above the lowest, with another gap and another ranking of the magnetic orders. In our tests, r²SCAN's volumes for metals with moments on uranium ran from 4% too small to 7% too large.", "The moments on uranium are the spins alone, without the orbital moment, which opposes the spin and is usually as large or larger. The real moments on uranium, and their order, may be quite different, and in many such metals they vanish.", "DFT can miss strong correlation in the 5f bands of uranium, so the real states at the Fermi level may be quite different.", "r²SCAN can give a metal moments that are too large, or that the real one lacks, and can choose the wrong order."], "caution": "Some of these results are doubtful; see the notes after them.", "structure": {"cell": {"a": 3.776, "c": 19.109}, "sites": [["U", "4e", 0, 0, 0.1104], ["Cu", "4d", 0, 0.5, 0.25], ["P", "4c", 0, 0.5, 0], ["P", "4e", 0, 0, 0.3265]], "relaxed_in": "r²SCAN", "starting_structure": "a calculated one from the Materials Project"}, "values": {"magnetic_order": "ferromagnetic", "kind_of_order_is_decided_in_this_method": true, "net_moment_μB_per_formula_unit": 2.28, "magnetisation_T": 0.39, "site_moments_μB": {"U": 2.07, "P1": -0.07, "P2": -0.05}, "spin_polarisation_at_fermi_level_percent": 74, "with_spin_orbit": {"sizes_of_spin_moments_μB": {"U": 1.89}, "net_spin_moment_μB_per_formula_unit": 2.12}, "without_it_on_the_same_k_points": {"sizes_of_spin_moments_μB": {"U": 2.09}, "net_spin_moment_μB_per_formula_unit": 2.31}, "list_of_orders": [{"order": "parallel spins", "energy_meV_per_magnetic_atom": 0}, {"order": "spins opposed in none of the U–U pairs at 3.78 Å, none at 4.23 Å and all at 5.97 Å", "energy_meV_per_magnetic_atom": 12.0}, {"order": "spins opposed in half of the U–U pairs at 3.78 Å, none at 4.23 Å and half at 5.97 Å", "energy_meV_per_magnetic_atom": 31}, {"order": "spins opposed in none of the U–U pairs at 3.78 Å, all at 4.23 Å and none at 5.97 Å", "energy_meV_per_magnetic_atom": 43}, {"order": "spins opposed in all of the U–U pairs at 3.78 Å, all at 4.23 Å and half at 5.97 Å", "energy_meV_per_magnetic_atom": 112}]}, "measured": ["The measured magnetic order is ferromagnetic, by magnetic measurements, on a single crystal, at low temperature (Kaczorowski et al., Journal of Physics: Condensed Matter, 1991).", "The measured net moment is 0.98 μB per formula unit, by magnetic measurements, on a single crystal (Kaczorowski et al., Journal of Physics: Condensed Matter, 1991). In U the orbital moment opposes the spin and is often the larger, so the measured moment can't be compared with a calculated spin, and any nearness of the two is chance.", "A real order can be non-collinear, or repeat over a longer distance than any of the few arrangements that are calculated.", "A measured moment includes the orbital part, which a calculation without spin–orbit coupling leaves out.", "Measured: net moment 0.245 μB/atom (by magnetic measurements, on a single crystal).", "Measured: saturation moment per atom 0.245 μB (single crystal, magnetisation)."], "ground_state": {"method": "r²SCAN", "program": "dft", "energy_above_hull_meV_per_atom": 17}, "notes_on_the_results": {"notes": ["By their coarse meshes of k-points, the list's energies can be several meV off.", "Another structure of this formula, one built by analogy in space group P4/nmm, lies 5 meV per atom below the crystal.", "This is the lowest state found from nine collinear starts. The list's distances and energies, per U, are from rougher runs with fewer k-points, on the structure relaxed from parallel spins. With the two compared states relaxed and with the full k-points, the best other state lies 11.1 meV per U higher. The list leaves out further states, from +49 up."]}}